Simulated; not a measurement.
{"case": "Be in place of Ge or Si at the interface of Si₀.₇₅Ge₀.₂₅ on Si(110)", "method": "The results below are calculated by density functional theory, and not measured. Each follows the name of its functional. The learned potential PET-MAD relaxed 239 starting structures. From its lowest and displacements of the best, r²SCAN in our DFT code (PAW, 500 eV, Gaussian smearing of 0.1 eV) relaxed 31 to 0.02 eV/Å on a shifted 3×3 k-mesh, and gave the listed sites' values on 7×7. The cell keeps the clean superlattice's size. HSE06, also in our DFT code, ran on the whole cell at r²SCAN's structures. Its value is its difference from r²SCAN on 3×3, added to r²SCAN's. Taking that on 2×2 instead moves the energies and shifts that are given by up to 0.01 eV. For 2 of HSE06's sites our DFT code warned that a state with a gap or unpaired electrons might lie lower, which wasn't pursued. Band edges are the bulk crystal's in the same functional, placed in the cell by the potential at its atoms. For the lower density, only each region's lowest site, and any undistorted rival of a distorted one, were relaxed again by r²SCAN in a wider cell, with spin where they had it and values on 3×4. The meshes leave a change of under about 0.03 eV between the densities unresolved. A site has spin only where a moment is given. Nothing has spin–orbit coupling.", "check_against_measurements": "Eight partition energies, of B, P and As between Si or Ge and SiGe and of Be and Zn at junctions on GaAs and InP, were compared with values worked out from measured concentrations, after scaling to the measured alloy where that differed. r²SCAN had the preferred side right in all eight and missed them by 0.05 eV (root mean square), and HSE06 by 0.07 eV, against 0.12 eV for guessing no preference. Arsenic was tested only against Ge, and the values on Si are means over two ordered alloys, of which that with 25% Ge gave P no preference. No measurement tested the segregation energies to the interface itself, the shifts, the offsets, any interstitial, any other dopant or host, or any other sort of junction.", "numerical_checks": "In 13 cases at such junctions, r²SCAN single points in VASP came within 0.02 eV of our DFT code's for one segregation energy each and any shift, and a finer k-mesh moved those by up to 0.02 eV. A longer search found no lower site for that energy. In eight more, with Li, Na, Cu, Br, Tl, Pb, Sc and Cd, r²SCAN in VASP came within 0.03 eV.", "limits": "This is one ordered interface at 0 K, with one dopant atom in each cell. It has no steps, dislocations, vacancies, clusters or second phases, which can dominate a real sample, and nothing tests whether so much of the dopant would dissolve.", "interface": "Calculated figures here are r²SCAN's, unless another method is named. The cell is a coherent (110) superlattice of 27 Å of Si and 27 Å of Si₀.₇₅Ge₀.₂₅, in the diamond structure, at r²SCAN's lattice constant of Si (a = 5.444 Å). The Si₀.₇₅Ge₀.₂₅ is compressed by 0.9% in the plane. The Si₀.₇₅Ge₀.₂₅ is an ordered stand-in for the random alloy, in which every atom has one Ge and three Si neighbours. The atoms and the period were relaxed in r²SCAN from the ideal lattice's sites. No intermixed or stepped interface was tried, and there are no dislocations.", "definitions": "The segregation energy is that of the cell with Be on the lowest site found at the interface, less that with it on the lowest found in one side's interior, both in place of Ge or Si. It is negative where the dopant prefers the interface, which reaches from about 5.0 Å under the boundary to 3.9 Å over it. The boundary is the height at which Si, below, meets Si₀.₇₅Ge₀.₂₅. The energies in sites count from that lowest site at the interface. Every cell is neutral and has one dopant, so in an interior too the dopants form a sheet. Its carriers can pass to the other side, 1 to 2 nm away, so that reference isn't a bulk crystal's at a set Fermi level. The shift is the rise that the dopant gives to the bands of Si₀.₇₅Ge₀.₂₅ against those of Si, from the electrostatic potential at each side's deep atoms, followed along its slope to the boundary. Only one of the cell's two interfaces is doped. An offset is the edge of Si₀.₇₅Ge₀.₂₅ less that of Si. Be was also tried as an interstitial, with DFT only where the potential put that near the lowest. Sites that replace different atoms are compared at the chemical potentials that the crystals Si and Si₃Ge set.", "warnings": ["The alloy is one ordered arrangement. In r²SCAN two such alloys on Si departed from a steady trend with Ge by about 0.1 eV in the conduction offset and 0.06 eV in donors' energies, so smaller values needn't have a random alloy's sign."], "dopant_density_in_1e14_per_cm2": 1.19, "segregation_energy_eV": {"from the interior of Si": {"r2SCAN": -0.27, "HSE06": -0.31}, "from the interior of Si₀.₇₅Ge₀.₂₅": {"r2SCAN": 0.04, "HSE06": 0.04}}, "band_offset_shift_eV": {"r2SCAN": null, "HSE06": null}, "lowest_site_at_the_interface": {"relaxed_in": "r2SCAN", "place": "the second atomic layer of Si₀.₇₅Ge₀.₂₅", "sort": "in place of Si", "height_over_the_boundary_A": 2.9, "neighbours": "3 Si at 2.21 to 2.26 Å and 1 Ge at 2.22 Å", "replaces_atom": 121}, "partition_energy_eV": {"inside Si₀.₇₅Ge₀.₂₅ less inside Si": {"r2SCAN": -0.31, "HSE06": -0.35}}, "band_offsets_eV": {"r2SCAN": {"clean": {"valence": 0.18, "conduction": -0.09}}, "HSE06": {"clean": {"valence": 0.2, "conduction": -0.09}}}, "at_a_lower_density_in_r2SCAN": {"dopant_density_in_1e14_per_cm2": 0.6, "segregation_energy_eV": {"from the interior of Si": -0.29, "from the interior of Si₀.₇₅Ge₀.₂₅": 0.04}, "band_offset_shift_eV": null, "neighbours_at_the_interface": "3 Si at 2.21 to 2.22 Å and 1 Ge at 2.22 Å"}, "sites": [{"relaxed_in": "r2SCAN", "place": "the interior of Si", "sort": "in place of Si", "height_over_the_boundary_A": -14.4, "neighbours": "4 Si at 2.22 to 2.27 Å", "replaces_atom": 49, "counts_as_the_interface": false, "energy_eV": {"r2SCAN": 0.27, "HSE06": 0.31}}, {"relaxed_in": "r2SCAN", "place": "the fifth atomic layer of Si", "sort": "in place of Si", "height_over_the_boundary_A": -8.7, "neighbours": "4 Si at 2.21 to 2.27 Å", "replaces_atom": 73, "counts_as_the_interface": false, "energy_eV": {"r2SCAN": 0.27}}, {"relaxed_in": "r2SCAN", "place": "the third atomic layer of Si", "sort": "in place of Si", "height_over_the_boundary_A": -4.8, "neighbours": "4 Si at 2.22 to 2.27 Å", "replaces_atom": 93, "counts_as_the_interface": true, "energy_eV": {"r2SCAN": 0.25}, "band_offset_shift_eV": {"r2SCAN": null}}, {"relaxed_in": "r2SCAN", "place": "the first atomic layer of Si", "sort": "in place of Si", "height_over_the_boundary_A": -1.0, "neighbours": "1 Ge at 2.22 Å and 3 Si at 2.22 to 2.26 Å", "replaces_atom": 105, "counts_as_the_interface": true, "energy_eV": {"r2SCAN": 0.09}, "band_offset_shift_eV": {"r2SCAN": null}}, {"relaxed_in": "r2SCAN", "place": "the first atomic layer of Si₀.₇₅Ge₀.₂₅", "sort": "in place of Ge", "height_over_the_boundary_A": 0.9, "neighbours": "3 Si at 2.21 to 2.26 Å and 1 Ge at 2.22 Å", "replaces_atom": 119, "counts_as_the_interface": true, "energy_eV": {"r2SCAN": 0.08}, "band_offset_shift_eV": {"r2SCAN": null}}, {"relaxed_in": "r2SCAN", "place": "the first atomic layer of Si₀.₇₅Ge₀.₂₅", "sort": "in place of Si", "height_over_the_boundary_A": 1.0, "neighbours": "3 Si at 2.20 to 2.26 Å and 1 Ge at 2.27 Å", "replaces_atom": 115, "counts_as_the_interface": true, "energy_eV": {"r2SCAN": 0.04}, "band_offset_shift_eV": {"r2SCAN": null}}, {"relaxed_in": "r2SCAN", "place": "the second atomic layer of Si₀.₇₅Ge₀.₂₅", "sort": "in place of Si", "height_over_the_boundary_A": 2.9, "neighbours": "3 Si at 2.21 to 2.26 Å and 1 Ge at 2.22 Å", "replaces_atom": 121, "counts_as_the_interface": true, "energy_eV": {"r2SCAN": 0.0, "HSE06": 0.0}, "band_offset_shift_eV": {"r2SCAN": null, "HSE06": null}}, {"relaxed_in": "r2SCAN", "place": "the second atomic layer of Si₀.₇₅Ge₀.₂₅", "sort": "in place of Ge", "height_over_the_boundary_A": 2.9, "neighbours": "3 Si at 2.21 to 2.26 Å and 1 Ge at 2.23 Å", "replaces_atom": 125, "counts_as_the_interface": true, "energy_eV": {"r2SCAN": 0.04, "HSE06": 0.06}, "band_offset_shift_eV": {"r2SCAN": null, "HSE06": null}}, {"relaxed_in": "r2SCAN", "place": "the interior of Si₀.₇₅Ge₀.₂₅", "sort": "in place of Ge", "height_over_the_boundary_A": 12.6, "neighbours": "3 Si at 2.20 to 2.25 Å and 1 Ge at 2.23 Å", "replaces_atom": 167, "counts_as_the_interface": false, "energy_eV": {"r2SCAN": -0.01}}, {"relaxed_in": "r2SCAN", "place": "the interior of Si₀.₇₅Ge₀.₂₅", "sort": "in place of Si", "height_over_the_boundary_A": 12.7, "neighbours": "3 Si at 2.21 to 2.25 Å and 1 Ge at 2.27 Å", "replaces_atom": 163, "counts_as_the_interface": false, "energy_eV": {"r2SCAN": -0.04, "HSE06": -0.04}}], "change_in_an_electrons_potential_energy": {"about": "In r²SCAN, with the dopant on that lowest site: the median over the other atoms in slices of 4 Å, against the deep atoms of Si.", "height_over_the_boundary_A": [-25, -21, -17, -13, -10, -6, -2, 2, 6, 10, 14, 18, 21, 25], "eV": [-0.06, -0.04, -0.03, 0.0, 0.03, 0.08, 0.17, 0.23, 0.19, 0.04, -0.04, -0.06, -0.07, -0.07]}, "why_null": ["For r²SCAN's shift, HSE06's shift, the lower density's shift and a shift in sites: the doped cell has a partly filled band or bent bands, so that the shift depends on where it's read."], "structures": {"about": "Cartesian positions in Å, both relaxed in r²SCAN. The doped one has the lowest site at the interface, and began from PET-MAD's relaxed structure. Atoms count from 1.", "cell": [[9.4299, 0.0, 0.0], [3.1433, 8.8906, 0.0], [0.0, 0.0, 54.2579]], "boundary_z": 26.69, "clean": ["Si -0.015 0.019 0.723", "Si 6.272 4.464 0.723", "Si 7.082 6.674 0.694", "Si 0.796 2.229 0.694", "Si 7.061 -0.008 0.693", "Si 3.918 4.437 0.693", "Si 3.150 2.212 0.707", "Si 9.436 6.657 0.707", "Si 3.925 7.783 2.631", "Si 7.069 3.338 2.630", "Si 6.284 7.782 2.619", "Si 9.428 3.337 2.619", "Si 6.284 1.113 2.619", "Si 3.141 5.558 2.619", "Si 3.930 1.110 2.634", "Si 10.217 5.555 2.634", "Si 3.139 2.227 4.552", "Si 9.427 6.672 4.551", "Si 7.069 6.668 4.545", "Si 0.782 2.223 4.546", "Si 7.073 0.002 4.546", "Si 3.929 4.448 4.546", "Si 0.000 0.000 4.557", "Si 6.286 4.445 4.557", "Si 3.926 1.113 6.475", "Si 10.213 5.559 6.475", "Si 6.285 7.780 6.472", "Si 9.428 3.336 6.473", "Si 3.928 7.780 6.479", "Si 7.071 3.335 6.480", "Si 6.285 1.113 6.472", "Si 3.141 5.558 6.472", "Si -0.002 0.001 8.402", "Si 6.284 4.447 8.402", "Si 7.071 6.669 8.398", "Si 0.784 2.224 8.399", "Si 7.070 0.001 8.398", "Si 3.926 4.446 8.398", "Si 3.141 2.224 8.400", "Si 9.428 6.669 8.401", "Si 3.927 7.781 10.326", "Si 7.070 3.336 10.326", "Si 6.285 7.781 10.324", "Si 9.428 3.336 10.324", "Si 6.285 1.113 10.324", "Si 3.142 5.558 10.324", "Si 3.928 1.112 10.325", "Si 10.214 5.558 10.325", "Si 3.141 2.223 12.250", "Si 9.428 6.669 12.249", "Si 7.070 6.669 12.249", "Si 0.784 2.224 12.249", "Si 7.070 0.001 12.249", "Si 3.927 4.446 12.249", "Si -0.002 0.001 12.250", "Si 6.284 4.446 12.251", "Si 3.927 1.113 14.175", "Si 10.214 5.558 14.175", "Si 6.285 7.781 14.175", "Si 9.428 3.335 14.175", "Si 3.928 7.780 14.174", "Si 7.071 3.335 14.174", "Si 6.285 1.112 14.175", "Si 3.142 5.558 14.175", "Si -0.001 0.001 16.098", "Si 6.285 4.446 16.099", "Si 7.071 6.669 16.100", "Si 0.784 2.223 16.100", "Si 7.071 0.001 16.101", "Si 3.927 4.447 16.100", "Si 3.142 2.224 16.099", "Si 9.428 6.669 16.100", "Si 3.928 7.780 18.023", "Si 7.071 3.335 18.023", "Si 6.285 7.780 18.025", "Si 9.429 3.335 18.026", "Si 6.285 1.112 18.026", "Si 3.142 5.557 18.027", "Si 3.927 1.113 18.024", "Si 10.214 5.557 18.024", "Si 3.142 2.222 19.949", "Si 9.429 6.668 19.949", "Si 7.071 6.670 19.952", "Si 0.785 2.224 19.952", "Si 7.071 0.000 19.952", "Si 3.929 4.445 19.952", "Si -0.001 0.002 19.945", "Si 6.285 4.447 19.945", "Si 3.930 1.110 21.873", "Si 10.217 5.555 21.873", "Si 6.284 7.779 21.879", "Si 9.427 3.334 21.879", "Si 3.926 7.782 21.868", "Si 7.070 3.336 21.867", "Si 6.287 1.113 21.878", "Si 3.144 5.558 21.877", "Si 0.000 -0.002 23.793", "Si 6.287 4.443 23.793", "Si 7.073 6.667 23.804", "Si 0.787 2.222 23.804", "Si 7.071 0.000 23.804", "Si 3.929 4.446 23.805", "Si 3.141 2.227 23.791", "Si 9.427 6.672 23.791", "Si 3.941 7.763 25.700", "Si 7.084 3.317 25.700", "Si 6.295 7.789 25.729", "Si 9.438 3.343 25.729", "Si 6.274 1.107 25.730", "Si 3.131 5.552 25.730", "Si 3.920 1.123 25.716", "Si 10.207 5.568 25.717", "Si 3.149 2.214 27.658", "Si 9.435 6.659 27.658", "Si 7.085 6.703 27.667", "Si 0.799 2.258 27.667", "Si 7.035 -0.001 27.667", "Si 3.892 4.444 27.667", "Ge -0.014 0.020 27.631", "Ge 6.273 4.465 27.631", "Si 3.937 1.100 29.586", "Si 10.224 5.545 29.586", "Si 6.313 7.774 29.617", "Si 9.456 3.328 29.617", "Ge 3.931 7.776 29.623", "Ge 7.075 3.331 29.623", "Si 6.283 1.084 29.617", "Si 3.139 5.530 29.617", "Si -0.003 0.005 31.581", "Si 6.283 4.451 31.580", "Si 7.046 6.670 31.565", "Si 0.760 2.225 31.566", "Si 7.080 0.026 31.566", "Si 3.936 4.472 31.566", "Ge 3.138 2.232 31.533", "Ge 9.424 6.676 31.532", "Si 3.937 7.769 33.492", "Si 7.080 3.324 33.492", "Si 6.283 7.753 33.515", "Si 9.427 3.308 33.515", "Si 6.313 1.106 33.515", "Si 3.169 5.551 33.515", "Ge 3.934 1.104 33.529", "Ge 10.220 5.550 33.529", "Si 3.139 2.230 35.480", "Si 9.425 6.675 35.481", "Si 7.078 6.693 35.465", "Si 0.792 2.247 35.465", "Si 7.047 0.003 35.465", "Si 3.904 4.448 35.465", "Ge -0.004 0.006 35.440", "Ge 6.283 4.451 35.440", "Si 3.936 1.102 37.393", "Si 10.223 5.547 37.392", "Si 6.312 7.774 37.415", "Si 9.456 3.329 37.414", "Ge 3.933 7.771 37.436", "Ge 7.078 3.326 37.435", "Si 6.283 1.085 37.415", "Si 3.140 5.530 37.415", "Si -0.006 0.008 39.385", "Si 6.281 4.453 39.384", "Si 7.047 6.672 39.365", "Si 0.760 2.227 39.365", "Si 7.077 0.024 39.365", "Si 3.934 4.470 39.365", "Ge 3.139 2.228 39.342", "Ge 9.425 6.673 39.341", "Si 3.935 7.770 41.296", "Si 7.079 3.325 41.295", "Si 6.282 7.753 41.316", "Si 9.426 3.308 41.316", "Si 6.312 1.106 41.315", "Si 3.169 5.552 41.315", "Ge 3.934 1.104 41.338", "Ge 10.220 5.550 41.338", "Si 3.136 2.231 43.287", "Si 9.423 6.676 43.287", "Si 7.076 6.692 43.266", "Si 0.789 2.247 43.266", "Si 7.046 0.004 43.266", "Si 3.903 4.450 43.265", "Ge -0.005 0.005 43.245", "Ge 6.281 4.450 43.244", "Si 3.934 1.103 45.199", "Si 10.221 5.549 45.199", "Si 6.313 7.775 45.215", "Si 9.456 3.330 45.215", "Ge 3.934 7.772 45.240", "Ge 7.077 3.327 45.240", "Si 6.281 1.086 45.216", "Si 3.138 5.531 45.215", "Si -0.008 0.010 47.188", "Si 6.279 4.455 47.188", "Si 7.047 6.672 47.166", "Si 0.760 2.227 47.166", "Si 7.076 0.025 47.165", "Si 3.932 4.470 47.165", "Ge 3.139 2.228 47.151", "Ge 9.426 6.673 47.151", "Si 3.932 7.773 49.100", "Si 7.076 3.328 49.100", "Si 6.279 7.753 49.114", "Si 9.423 3.308 49.114", "Si 6.313 1.108 49.114", "Si 3.170 5.553 49.114", "Ge 3.935 1.102 49.148", "Ge 10.222 5.549 49.149", "Si 3.134 2.234 51.095", "Si 9.420 6.680 51.095", "Si 7.074 6.695 51.063", "Si 0.788 2.250 51.063", "Si 7.045 0.005 51.064", "Si 3.902 4.451 51.064", "Ge -0.003 0.003 51.057", "Ge 6.283 4.449 51.057", "Si 3.921 1.121 53.023", "Si 10.208 5.566 53.023", "Si 6.323 7.781 53.014", "Si 9.467 3.336 53.014", "Ge 3.941 7.761 53.052", "Ge 7.085 3.316 53.051", "Si 6.271 1.078 53.013", "Si 3.128 5.523 53.013"], "doped": ["Si -0.008 0.025 0.702", "Si 6.278 4.471 0.702", "Si 7.087 6.681 0.673", "Si 0.801 2.236 0.673", "Si 7.067 -0.001 0.673", "Si 3.924 4.445 0.673", "Si 3.155 2.220 0.687", "Si 9.441 6.665 0.687", "Si 3.931 7.790 2.610", "Si 7.074 3.345 2.610", "Si 6.290 7.789 2.599", "Si 9.433 3.343 2.599", "Si 6.289 1.120 2.599", "Si 3.146 5.566 2.599", "Si 3.935 1.116 2.612", "Si 10.222 5.562 2.612", "Si 3.146 2.233 4.531", "Si 9.433 6.678 4.531", "Si 7.075 6.675 4.526", "Si 0.788 2.230 4.526", "Si 7.078 0.009 4.526", "Si 3.935 4.455 4.526", "Si 0.005 0.007 4.537", "Si 6.292 4.452 4.537", "Si 3.933 1.120 6.455", "Si 10.220 5.565 6.455", "Si 6.291 7.788 6.453", "Si 9.435 3.342 6.453", "Si 3.934 7.787 6.460", "Si 7.078 3.341 6.460", "Si 6.291 1.119 6.453", "Si 3.148 5.565 6.453", "Si 0.005 0.008 8.383", "Si 6.292 4.453 8.383", "Si 7.078 6.676 8.379", "Si 0.791 2.231 8.379", "Si 7.077 0.008 8.379", "Si 3.934 4.453 8.379", "Si 3.149 2.230 8.381", "Si 9.435 6.675 8.381", "Si 3.935 7.787 10.307", "Si 7.078 3.342 10.307", "Si 6.292 7.787 10.305", "Si 9.435 3.342 10.305", "Si 6.292 1.119 10.305", "Si 3.149 5.564 10.305", "Si 3.935 1.119 10.306", "Si 10.221 5.564 10.307", "Si 3.149 2.230 12.231", "Si 9.436 6.675 12.232", "Si 7.078 6.675 12.231", "Si 0.792 2.230 12.231", "Si 7.078 0.007 12.231", "Si 3.935 4.452 12.231", "Si 0.006 0.007 12.232", "Si 6.292 4.452 12.232", "Si 3.935 1.118 14.156", "Si 10.222 5.563 14.157", "Si 6.292 7.786 14.157", "Si 9.435 3.341 14.157", "Si 3.935 7.786 14.157", "Si 7.078 3.340 14.157", "Si 6.292 1.118 14.157", "Si 3.149 5.563 14.157", "Si 0.006 0.006 16.082", "Si 6.292 4.451 16.082", "Si 7.078 6.674 16.083", "Si 0.792 2.229 16.083", "Si 7.078 0.006 16.083", "Si 3.935 4.451 16.083", "Si 3.149 2.229 16.081", "Si 9.436 6.674 16.083", "Si 3.936 7.785 18.006", "Si 7.079 3.339 18.006", "Si 6.293 7.785 18.009", "Si 9.436 3.340 18.009", "Si 6.292 1.117 18.009", "Si 3.149 5.563 18.009", "Si 3.935 1.117 18.005", "Si 10.222 5.562 18.008", "Si 3.150 2.227 19.930", "Si 9.436 6.673 19.934", "Si 7.079 6.673 19.936", "Si 0.793 2.228 19.935", "Si 7.079 0.005 19.936", "Si 3.935 4.450 19.935", "Si 0.006 0.006 19.929", "Si 6.292 4.452 19.929", "Si 3.937 1.115 21.853", "Si 10.224 5.560 21.858", "Si 6.292 7.784 21.862", "Si 9.435 3.339 21.862", "Si 3.935 7.786 21.853", "Si 7.079 3.340 21.853", "Si 6.294 1.118 21.862", "Si 3.152 5.563 21.862", "Si 0.008 0.005 23.779", "Si 6.295 4.450 23.779", "Si 7.080 6.674 23.792", "Si 0.798 2.227 23.788", "Si 7.080 0.006 23.791", "Si 3.937 4.447 23.788", "Si 3.151 2.228 23.772", "Si 9.434 6.679 23.776", "Si 3.952 7.768 25.687", "Si 7.092 3.321 25.687", "Si 6.308 7.801 25.719", "Si 9.446 3.346 25.714", "Si 6.276 1.110 25.718", "Si 3.144 5.558 25.714", "Si 3.917 1.146 25.714", "Si 10.220 5.568 25.698", "Si 3.204 2.155 27.716", "Si 9.443 6.667 27.634", "Si 7.088 6.722 27.671", "Si 0.843 2.266 27.644", "Si 7.033 0.016 27.671", "Si 3.886 4.418 27.643", "Ge 0.001 0.031 27.622", "Ge 6.274 4.467 27.622", "Be 3.920 1.142 29.547", "Si 10.230 5.554 29.564", "Si 6.387 7.880 29.595", "Si 9.476 3.318 29.595", "Ge 3.984 7.788 29.603", "Ge 7.063 3.298 29.603", "Si 6.176 1.062 29.595", "Si 3.161 5.521 29.595", "Si 0.012 0.018 31.547", "Si 6.283 4.452 31.548", "Si 7.043 6.691 31.517", "Si 0.806 2.234 31.546", "Si 7.077 0.047 31.517", "Si 3.929 4.442 31.546", "Ge 3.205 2.154 31.383", "Ge 9.429 6.687 31.510", "Si 3.946 7.775 33.462", "Si 7.088 3.329 33.462", "Si 6.296 7.770 33.479", "Si 9.437 3.312 33.485", "Si 6.310 1.112 33.479", "Si 3.179 5.555 33.485", "Ge 3.923 1.139 33.475", "Ge 10.230 5.554 33.503", "Si 3.148 2.234 35.452", "Si 9.430 6.686 35.451", "Si 7.083 6.704 35.433", "Si 0.801 2.255 35.437", "Si 7.052 0.014 35.433", "Si 3.910 4.454 35.437", "Ge 0.000 0.016 35.409", "Ge 6.289 4.462 35.409", "Si 3.942 1.111 37.367", "Si 10.229 5.556 37.364", "Si 6.319 7.784 37.385", "Si 9.462 3.337 37.387", "Ge 3.940 7.781 37.406", "Ge 7.084 3.336 37.406", "Si 6.288 1.094 37.386", "Si 3.146 5.539 37.387", "Si 0.000 0.016 39.357", "Si 6.287 4.462 39.357", "Si 7.052 6.680 39.337", "Si 0.767 2.235 39.339", "Si 7.084 0.034 39.337", "Si 3.940 4.478 39.339", "Ge 3.144 2.237 39.317", "Ge 9.430 6.684 39.314", "Si 3.941 7.779 41.270", "Si 7.084 3.334 41.270", "Si 6.288 7.762 41.289", "Si 9.430 3.317 41.289", "Si 6.317 1.115 41.289", "Si 3.174 5.561 41.289", "Ge 3.939 1.112 41.313", "Ge 10.226 5.558 41.311", "Si 3.142 2.239 43.263", "Si 9.429 6.685 43.262", "Si 7.082 6.702 43.240", "Si 0.795 2.257 43.241", "Si 7.052 0.012 43.240", "Si 3.908 4.458 43.241", "Ge 0.000 0.015 43.220", "Ge 6.286 4.460 43.220", "Si 3.939 1.112 45.176", "Si 10.225 5.557 45.175", "Si 6.317 7.783 45.191", "Si 9.460 3.338 45.191", "Ge 3.938 7.780 45.215", "Ge 7.082 3.335 45.215", "Si 6.286 1.094 45.191", "Si 3.142 5.539 45.191", "Si -0.003 0.017 47.164", "Si 6.284 4.462 47.164", "Si 7.051 6.680 47.142", "Si 0.764 2.235 47.142", "Si 7.080 0.034 47.142", "Si 3.937 4.479 47.142", "Ge 3.143 2.237 47.128", "Ge 9.429 6.682 47.128", "Si 3.936 7.782 49.078", "Si 7.080 3.337 49.078", "Si 6.284 7.761 49.092", "Si 9.427 3.315 49.092", "Si 6.317 1.117 49.092", "Si 3.174 5.562 49.092", "Ge 3.939 1.110 49.125", "Ge 10.226 5.556 49.125", "Si 3.139 2.242 51.073", "Si 9.426 6.687 51.073", "Si 7.080 6.703 51.042", "Si 0.793 2.258 51.042", "Si 7.049 0.013 51.042", "Si 3.906 4.458 51.042", "Ge 0.001 0.012 51.035", "Ge 6.287 4.457 51.035", "Si 3.926 1.128 53.002", "Si 10.213 5.574 53.002", "Si 6.328 7.789 52.992", "Si 9.471 3.344 52.992", "Ge 3.946 7.768 53.029", "Ge 7.090 3.323 53.029", "Si 6.276 1.085 52.992", "Si 3.133 5.530 52.992"]}, "run_times": ["r²SCAN relaxation in our DFT code, 32 runs (224 to 225 atoms): 134 to 582 s each on 16 vCPUs (AMD EPYC).", "search of the dopant's sites with the learned potential PET-MAD (224 atoms): 540 s on 16 vCPUs (Intel Xeon).", "r²SCAN single point in our DFT code, 12 runs (2 to 224 atoms): 4 to 153 s each on 16 vCPUs (AMD EPYC).", "run in our DFT code that needed a larger machine, 10 runs (224 atoms): 318 to 455 s each on 16 vCPUs (AMD EPYC, Intel Xeon).", "r²SCAN single point in our DFT code, 25 runs (224 to 448 atoms): 235 to 694 s each on 32 vCPUs (AMD EPYC).", "HSE06 single point in our DFT code, 5 runs (224 atoms): 171 to 514 s each on 60 vCPUs (AMD EPYC, Intel Xeon).", "HSE06 single point in our DFT code, 5 runs (224 atoms): 109 to 160 s each on 32 vCPUs (AMD EPYC).", "HSE06 single point in our DFT code, 2 runs (2 to 8 atoms): 7 to 12 s each on 16 vCPUs (AMD EPYC).", "HSE06 single point in our DFT code, 3 runs (224 atoms): 2,808 to 5,597 s each on 60 vCPUs (AMD EPYC, Intel Xeon).", "r²SCAN relaxation in our DFT code, 4 runs (448 atoms): 118 to 384 s each on 32 vCPUs (AMD EPYC).", "r²SCAN band edges of a bulk crystal in our DFT code, 4 runs (2 to 8 atoms): 4 to 16 s each on 16 vCPUs (AMD EPYC).", "HSE06 band edges of a bulk crystal in our DFT code, 2 runs (2 to 8 atoms): 6 to 18 s each on 16 vCPUs (AMD EPYC)."]}